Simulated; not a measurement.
{"formula": "ZnNiVO4", "space_group": "C222_1", "property": "altermagnetism and spin splitting", "method": {"name": "r²SCAN+U (U = 2.4 eV on Ni and 1 eV on V)", "program": "dft", "known_error": "Its classing of a given order agreed with a second analysis for all 137 antiferromagnets in our tests, so it is as sure as the calculated order and structure."}, "notes": ["The remaining notes are on the crystal's structure and ground state.", "In our tests on oxides, the gap in r²SCAN with a U missed measured ones by 0.5 eV on average, and was about as often too wide as too narrow.", "r²SCAN+U can choose the wrong magnetic order, or give one to a crystal that really has none."], "structure": {"cell": {"a": 8.218, "b": 8.427, "c": 8.386}, "sites": [["Zn", "4a", 0.2495, 0, 0], ["Zn", "4b", 0, 0.2509, 0.25], ["Ni", "8c", 0.1263, 0.1264, 0.626], ["V", "8c", 0.1287, 0.3704, 0.8773], ["O", "8c", 0.1083, 0.3722, 0.6398], ["O", "8c", 0.122, 0.1441, 0.8691], ["O", "8c", 0.121, 0.3893, 0.1067], ["O", "8c", 0.1475, 0.1172, 0.3753]], "relaxed_in": "r²SCAN+U (U = 2.4 eV on Ni and 1 eV on V)", "starting_structure": "a guess, made by putting other elements into another crystal's structure, and relaxing or resizing it with learned potentials"}, "values": {"is_altermagnet": false, "largest_spin_moment_within_a_sphere_μB": 1.67, "best_other_order_less_best_altermagnet_meV_per_magnetic_atom": -1.0}, "ground_state": {"method": "r²SCAN+U", "program": "dft", "energy_above_hull_meV_per_atom": 0, "magnetic_order": "antiferromagnetic"}, "notes_on_the_results": {"notes": ["In the calculated order, spins are parallel out to 2.90 Å, and opposed in 2/3 of the Ni–V pairs at 2.94 Å and in none of the Ni–Ni pairs at 3.00 Å. The real crystal's pattern can be another.", "It isn't an altermagnet, since a translation takes one spin's atoms to the other's, which makes the two spins' bands the same at every k-point. Of the orders that were searched, the best altermagnet lies 1 meV per Ni or V atom higher. That compares the best order of each sort on the structure and k-points of the search's rougher runs, and so leaves out what each gains by relaxing. The two oppose about the same shares of the near pairs of spins, so a list of orders by those shares may show them as one."]}}